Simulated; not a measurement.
{"material": "amorphous SiO₂/largely crystalline HfO₂ with an oxide layer of 75% Ti and 25% Pr", "family": "dipole layers between amorphous silica and largely crystalline hafnia", "design": {"dopant": "Ti", "codopant": "Pr", "share": 25}, "added_cations_1e14_per_cm2": {"Pr": 1.81, "Ti": 5.44}, "method": "Learned potentials made this structure. NEP89 quenched the two films, and PET-MAD relaxed them, and then, with every mass set to 25 u, melted the middle of the stack at 5000 K, held it at 3200 K for 4.5 ps, cooled it to 1400 K in 9 ps and then to 100 K, and relaxed it. r²SCAN in our DFT code at 500 eV (PAW, Γ point, dipole correction) then relaxed it for up to 12 steps, towards 0.12 eV/Å. Atoms tagged 0 stayed where the potentials put them, and those tagged 2 moved as one body. The undoped stacks' and crystalline oxides' values were calculated beforehand in our DFT code, with the same PAW files. A threshold shift is the vacuum step of a blank, which is the same stack with a layer of HfO₂, less this stack's. The learned potential is poor for open 4f shells, so it melted La in place of Pr, and only the DFT relaxation tells the two apart. There Pr is trivalent, with its 4f electrons held in the core, so their levels are left out of the gap.", "check_against_measurements": "This method missed its check: for six elements, differences between mean shifts were 0.32 V off, where 0.25 was allowed and predicting no change gives 0.44. That supports a large change's direction, and not its size. The other quantities are unchecked. No measured shift was compared for Pr. Measured with Ti alone, in other stacks: about +0.25 V for 1 nm of its oxide (Maeng et al., Applied Physics Letters 96, 082905, 2010).", "limits": "There is no silicon channel, gate metal or fixed charge, and the layer was put at the interface by hand. The potentials have no explicit long-range electrostatics. PET-MAD's energies favour large dipoles more than r²SCAN's do, so it probably exaggerates differences between layers. The slab's free faces can set its gap. The melt's height is fixed by an assumed volume for each oxide, which the added thickness mostly repeats.", "note": "This is one small glass. Its step scatters from glass to glass by 0.6 to 1.2 V, depending on the layer, so only the mean of many is a prediction. A state's shares are as our DFT code divides it among the atoms, and another division would give other shares.", "caution": "Some of these results are doubtful; see the notes after them.", "zero_of_the_shifts": "The blank only adds HfO₂ to HfO₂, which should shift nothing, yet its vacuum step lies 0.26 ± 0.05 V from that of the stack with no layer, for an unknown cause. So the zero of these shifts is unsure by about that much, and those from the blank were mostly more negative than the measured ones. This layer's mean shift is negative from the blank and positive from the stack with no layer, so the calculation doesn't show which way it moves a threshold.", "threshold_shift_of_all_cells_V": {"mean": -0.144, "standard_error": 0.068, "cells": 127, "mean_from_the_stack_with_no_layer": 0.122}, "r2SCAN": {"vacuum_step_hafnia_less_silica_eV": -0.767, "slab_gap_eV": 3.335, "highest_filled_state_shares": {"Si": 0.0, "O": 0.95, "Hf": 0.05, "Ti": 0.0, "Pr": 0.0}, "lowest_empty_state_shares": {"Si": 0.01, "O": 0.2, "Hf": 0.02, "Ti": 0.77, "Pr": 0.01}, "threshold_shift_V": -0.761, "largest_force_left_eV_per_angstrom": 0.092, "dopants": {"Pr": {"effective_coordination_number": 5.87, "oxygen_bond_angstrom": 2.452, "share_of_its_oxygens_on_Si": 0.29, "share_of_its_oxygens_on_Hf": 0.57}, "Ti": {"effective_coordination_number": 4.38, "oxygen_bond_angstrom": 1.87, "share_of_its_oxygens_on_Si": 0.36, "share_of_its_oxygens_on_Hf": 0.45}}, "Si_O_Si_bridges": 41, "oxygens_on_one_Si": 14, "O_O_bonds": 0}, "structure_from_the_learned_potentials": {"cell_angstrom": [10.5, 10.5, 29.0], "elements": "Si O O O O O O O O O Si O Si O O Si Si Si O O O O Si O O O O O Si O O Si O O O Si Si O O O O O O O O Si O Si O O Si Si Si O Si Si Si Si O O Si O O Si O O O Si O O Si O O O Hf Hf Hf O O Hf Hf O O O O Hf O O O Hf O O Hf O O O Hf O O Hf Hf Hf O Hf O O O O Hf O Hf O O O Hf Hf O O O O Hf O Hf O Hf O O O O Hf O O O O O O O Hf O O O O Hf Hf O Ti O Ti O O Ti O O O Ti O Ti Pr Pr O O Ti O O O O O", "tags": "10111111100010110000100100100100111111000100100010111111100011001100011121121111111122221112121212122121122122222111212221212212122211211121122211111111111111111111111", "positions_angstrom": [[5.273, 4.295, 13.39], [1.604, 3.578, 8.572], [8.904, 1.714, 9.6], [2.846, 2.136, 13.047], [8.532, 4.276, 10.696], [8.121, 9.74, 9.852], [7.122, 0.239, 12.159], [6.597, 5.245, 13.008], [5.546, 9.502, 10.42], [5.848, 6.997, 8.935], [1.526, 3.075, 7.039], [8.261, 9.441, 5.308], [9.199, 2.737, 10.806], [1.726, 1.472, 6.974], [0.24, 8.574, 12.636], [0.74, 7.467, 11.619], [8.939, 3.014, 5.954], [4.393, 4.19, 6.981], [9.164, 0.213, 7.431], [5.529, 4.785, 5.923], [4.282, 1.232, 10.768], [5.599, 0.946, 6.137], [9.341, 0.075, 5.814], [8.819, 2.32, 12.297], [7.541, 5.536, 7.492], [2.897, 3.779, 6.376], [4.608, 6.808, 17.247], [0.413, 10.182, 5.552], [8.28, 0.438, 8.752], [0.566, 8.899, 15.446], [4.138, 5.215, 8.214], [7.196, 8.347, 5.94], [0.291, 3.039, 10.806], [8.385, 6.761, 9.669], [0.979, 7.972, 10.078], [2.357, 2.209, 14.606], [2.088, 8.671, 9.093], [5.08, 4.386, 14.979], [1.435, 9.415, 7.792], [3.192, 10.084, 5.904], [8.231, 4.339, 5.251], [8.682, 7.161, 13.812], [5.116, 2.912, 7.677], [6.744, 0.899, 8.466], [0.057, 5.268, 9.357], [7.1, 5.345, 5.933], [7.702, 2.66, 6.978], [7.386, 6.855, 8.436], [2.868, 9.727, 10.046], [7.171, 6.848, 5.253], [1.082, 4.133, 9.93], [4.315, 6.559, 9.064], [4.253, 1.546, 12.412], [5.371, 2.737, 12.795], [4.343, 10.363, 9.803], [9.325, 5.648, 10.302], [7.025, 9.526, 11.071], [1.708, 10.411, 6.535], [7.702, 8.119, 7.47], [9.097, 1.572, 5.162], [3.131, 5.711, 11.674], [3.913, 4.919, 12.796], [4.488, 10.1, 8.132], [6.295, 1.896, 7.275], [3.162, 7.577, 8.54], [4.437, 0.155, 13.226], [5.653, 8.899, 5.958], [4.717, 10.113, 6.523], [10.487, 3.394, 6.465], [2.272, 4.642, 10.833], [3.038, 7.013, 16.632], [4.158, 6.378, 10.645], [4.687, 5.969, 23.837], [2.465, 5.497, 16.411], [7.021, 9.546, 16.458], [6.126, 9.472, 22.311], [7.446, 0.816, 19.708], [8.181, 2.851, 14.605], [6.434, 8.628, 14.727], [8.131, 8.129, 19.803], [5.068, 7.782, 19.21], [3.793, 1.55, 18.652], [6.217, 2.434, 20.239], [8.613, 2.432, 19.224], [2.246, 5.971, 23.786], [0.876, 2.471, 22.305], [9.938, 9.471, 23.837], [5.011, 0.722, 22.019], [3.669, 6.513, 19.771], [5.818, 5.016, 16.686], [1.158, 2.169, 20.062], [10.26, 7.721, 22.023], [4.478, 9.07, 14.419], [5.012, 7.72, 22.024], [9.258, 10.394, 13.928], [10.262, 4.222, 22.021], [2.415, 0.424, 19.648], [2.246, 2.471, 23.779], [9.606, 3.293, 16.787], [8.792, 4.22, 23.414], [6.129, 2.471, 22.316], [6.88, 4.27, 19.575], [9.938, 5.97, 23.837], [8.668, 6.638, 16.925], [9.418, 0.818, 16.861], [5.012, 4.22, 22.023], [2.287, 0.719, 21.824], [6.399, 2.91, 16.801], [0.877, 5.972, 22.311], [2.246, 9.475, 23.784], [3.54, 4.218, 23.411], [7.497, 2.474, 23.793], [7.54, 4.216, 21.83], [3.59, 2.13, 15.664], [1.934, 7.642, 19.686], [10.421, 2.165, 18.35], [7.539, 0.726, 21.83], [1.246, 0.514, 17.907], [7.538, 7.721, 21.829], [4.687, 9.47, 23.835], [3.54, 0.719, 23.409], [6.418, 6.219, 20.169], [6.126, 5.97, 22.313], [7.192, 6.003, 15.609], [3.541, 7.719, 23.412], [7.496, 9.474, 23.784], [10.122, 5.711, 15.849], [2.29, 4.222, 21.825], [1.097, 9.435, 20.218], [8.791, 7.72, 23.413], [9.94, 2.469, 23.834], [10.26, 0.72, 22.019], [6.918, 8.054, 18.052], [3.616, 9.18, 19.443], [4.687, 2.468, 23.838], [6.677, 0.549, 17.878], [8.86, 9.911, 19.632], [4.879, 1.446, 17.018], [7.497, 5.972, 23.786], [6.3, 9.319, 20.201], [1.118, 5.925, 20.216], [2.289, 7.72, 21.829], [0.876, 9.471, 22.309], [8.792, 0.72, 23.414], [1.379, 0.969, 15.032], [8.002, 1.089, 13.509], [1.302, 3.617, 17.88], [8.094, 2.249, 16.287], [9.382, 7.078, 18.746], [2.043, 7.667, 17.713], [0.938, 4.467, 16.282], [4.908, 10.041, 16.266], [8.692, 8.509, 16.112], [10.068, 6.252, 11.633], [6.651, 7.238, 13.352], [1.369, 3.521, 14.784], [0.494, 10.495, 16.24], [8.926, 4.862, 13.736], [2.884, 4.271, 19.525], [5.143, 4.348, 18.589], [3.158, 7.918, 15.321], [9.736, 8.64, 14.192], [7.236, 8.136, 11.859], [2.081, 6.802, 12.237], [7.229, 0.739, 15.278], [4.914, 7.546, 13.163], [7.599, 5.081, 17.912]]}, "structure_after_r2SCAN": {"cell_angstrom": [10.5, 10.5, 29.0], "elements": "Si O O O O O O O O O Si O Si O O Si Si Si O O O O Si O O O O O Si O O Si O O O Si Si O O O O O O O O Si O Si O O Si Si Si O Si Si Si Si O O Si O O Si O O O Si O O Si O O O Hf Hf Hf O O Hf Hf O O O O Hf O O O Hf O O Hf O O O Hf O O Hf Hf Hf O Hf O O O O Hf O Hf O O O Hf Hf O O O O Hf O Hf O Hf O O O O Hf O O O O O O O Hf O O O O Hf Hf O Ti O Ti O O Ti O O O Ti O Ti Pr Pr O O Ti O O O O O", "tags": "10111111100010110000100100100100111111000100100010111111100011001100011121121111111122221112121212122121122122222111212221212212122211211121122211111111111111111111111", "positions_angstrom": [[5.245, 4.23, 13.276], [1.604, 3.578, 8.572], [8.907, 1.717, 9.587], [2.794, 2.097, 12.904], [8.525, 4.258, 10.721], [8.125, 9.728, 9.832], [7.094, 0.236, 12.102], [6.565, 5.165, 12.89], [5.537, 9.47, 10.394], [5.848, 6.997, 8.935], [1.526, 3.075, 7.039], [8.261, 9.441, 5.308], [9.213, 2.721, 10.803], [1.726, 1.472, 6.974], [0.166, 8.587, 12.531], [0.726, 7.452, 11.582], [8.939, 3.014, 5.954], [4.393, 4.19, 6.981], [9.164, 0.213, 7.431], [5.529, 4.785, 5.923], [4.264, 1.231, 10.664], [5.599, 0.946, 6.137], [9.341, 0.075, 5.814], [8.853, 2.302, 12.296], [7.541, 5.536, 7.492], [2.897, 3.779, 6.376], [4.523, 6.756, 17.044], [0.413, 10.182, 5.552], [8.28, 0.438, 8.752], [0.488, 8.808, 15.335], [4.138, 5.215, 8.214], [7.196, 8.347, 5.94], [0.299, 3.043, 10.793], [8.365, 6.75, 9.681], [0.979, 7.914, 10.03], [2.265, 2.14, 14.448], [2.087, 8.644, 9.073], [5.041, 4.272, 14.863], [1.435, 9.415, 7.792], [3.192, 10.084, 5.904], [8.231, 4.339, 5.251], [8.644, 7.094, 13.717], [5.116, 2.912, 7.677], [6.744, 0.899, 8.466], [-0.015, 5.229, 9.286], [7.1, 5.345, 5.933], [7.702, 2.66, 6.978], [7.386, 6.855, 8.436], [2.87, 9.672, 10.05], [7.171, 6.848, 5.253], [1.049, 4.153, 9.904], [4.31, 6.571, 9.041], [4.212, 1.515, 12.303], [5.337, 2.685, 12.678], [4.332, 10.33, 9.782], [9.307, 5.627, 10.287], [7.016, 9.506, 11.036], [1.708, 10.411, 6.535], [7.702, 8.119, 7.47], [9.097, 1.572, 5.162], [3.11, 5.756, 11.653], [3.882, 4.875, 12.716], [4.488, 10.1, 8.132], [6.295, 1.896, 7.275], [3.167, 7.577, 8.481], [4.393, 0.113, 13.091], [5.653, 8.899, 5.958], [4.717, 10.113, 6.523], [10.487, 3.394, 6.465], [2.208, 4.745, 10.786], [2.96, 6.952, 16.423], [4.125, 6.424, 10.617], [4.639, 5.861, 23.646], [2.42, 5.434, 16.151], [6.919, 9.462, 16.337], [6.077, 9.364, 22.119], [7.404, 0.709, 19.532], [7.998, 2.822, 14.524], [6.362, 8.564, 14.6], [8.047, 7.994, 19.618], [4.983, 7.691, 19.036], [3.711, 1.505, 18.496], [6.175, 2.329, 20.05], [8.571, 2.31, 19.007], [2.197, 5.863, 23.595], [0.827, 2.363, 22.114], [9.889, 9.363, 23.646], [4.963, 0.614, 21.828], [3.586, 6.42, 19.566], [5.734, 4.976, 16.538], [1.108, 2.092, 19.874], [10.212, 7.613, 21.831], [4.417, 9.009, 14.254], [4.964, 7.612, 21.832], [9.21, 10.374, 13.896], [10.213, 4.114, 21.83], [2.344, 0.325, 19.463], [2.197, 2.364, 23.587], [9.548, 3.246, 16.601], [8.743, 4.112, 23.223], [6.08, 2.363, 22.124], [6.791, 4.175, 19.376], [9.889, 5.862, 23.646], [8.59, 6.579, 16.749], [9.359, 0.782, 16.72], [4.963, 4.112, 21.832], [2.238, 0.611, 21.632], [6.302, 2.842, 16.734], [0.828, 5.864, 22.12], [2.197, 9.367, 23.592], [3.491, 4.111, 23.22], [7.448, 2.366, 23.602], [7.491, 4.108, 21.639], [3.473, 2.081, 15.532], [1.848, 7.532, 19.491], [10.391, 2.116, 18.154], [7.49, 0.618, 21.639], [1.193, 0.459, 17.709], [7.49, 7.613, 21.638], [4.638, 9.362, 23.643], [3.491, 0.611, 23.217], [6.364, 6.128, 19.985], [6.077, 5.862, 22.122], [7.103, 5.956, 15.43], [3.492, 7.611, 23.221], [7.448, 9.366, 23.592], [10.046, 5.643, 15.658], [2.241, 4.114, 21.633], [1.033, 9.34, 20.022], [8.742, 7.612, 23.222], [9.891, 2.362, 23.643], [10.212, 0.612, 21.828], [6.838, 7.924, 17.864], [3.545, 9.098, 19.234], [4.638, 2.36, 23.646], [6.565, 0.452, 17.741], [8.775, 9.77, 19.428], [4.789, 1.381, 16.862], [7.448, 5.864, 23.594], [6.23, 9.205, 20.017], [1.045, 5.814, 20.02], [2.24, 7.612, 21.637], [0.828, 9.363, 22.118], [8.743, 0.612, 23.222], [1.308, 0.873, 14.829], [7.953, 1.069, 13.468], [1.247, 3.589, 17.699], [8.006, 2.21, 16.215], [9.326, 6.974, 18.561], [1.958, 7.564, 17.519], [0.882, 4.426, 16.099], [4.818, 9.981, 16.099], [8.615, 8.468, 15.985], [10.098, 6.198, 11.601], [6.614, 7.168, 13.271], [1.255, 3.438, 14.607], [0.405, 10.433, 16.065], [8.868, 4.762, 13.627], [2.81, 4.166, 19.354], [5.046, 4.305, 18.434], [3.07, 7.88, 15.125], [9.649, 8.588, 14.086], [7.243, 8.121, 11.819], [2.076, 6.85, 12.248], [7.15, 0.69, 15.194], [4.883, 7.471, 13.024], [7.522, 5.005, 17.725]]}, "notes_on_the_results": {"known_limit": "Where our DFT code holds a lanthanide's 4f shell in the core, it uses pslibrary's PAW files with an added f projector. That projector was set by agreement with VASP, so a repeat in VASP isn't wholly independent. "}, "run_times": ["melt and quench of 2 cells with the learned potential PET-MAD, 64 runs (167 atoms): 2,218 to 6,392 s each on 4 vCPUs (AMD EPYC, Intel Xeon).", "r²SCAN relaxation in our DFT code, 128 runs (167 atoms): 130 to 1,013 s each on 16 vCPUs (AMD EPYC, Intel Xeon).", "HSE06 single point in our DFT code, 4 runs (167 atoms): 500 to 757 s each on 16 vCPUs (AMD EPYC)."]}